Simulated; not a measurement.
{"formula": "LuCrO4", "space_group": "I4_122", "property": "electric field gradients and quadrupole couplings", "method": {"name": "r²SCAN+U (U = 1 eV on Cr)", "program": "dft", "known_error": "In our tests on 74 crystals, none a known magnet or with a U, 83 quadrupole couplings lay typically 10% from the measured ones, but small ones can be far off, and in four salts with nearly degenerate d orbitals Fe's Mössbauer splittings were mostly 1.6 to 3 times too large."}, "notes": ["The gradients are for atoms at rest. Vzz is the tensor's principal value of largest size. A coupling is the size of eQVzz/h, for the isotope's tabulated quadrupole moment Q (Stone, IAEA, INDC(NDS)-0833, 2021).", "Spin–orbit coupling is left out, which can move the gradients at and beside Lu. In our tests it moved some heavy elements' by next to nothing, and Bi's in Bi₂Se₃ by over half.", "The gradients are those of the magnetic state, whose order, uneven filling of the orbitals or slight distortion can give a site a gradient or an asymmetry that the structure's symmetry forbids. Where it makes a site's atoms differ, the largest is given. An NQR line leaves out the hyperfine field of that order, which would split it.", "The remaining notes are on the crystal's structure and ground state.", "r²SCAN+U can choose the wrong magnetic order, or give one to a crystal that really has none.", "With a U, an order of the d orbitals can distort a crystal far more than it really does."], "caution": "Some of these results are doubtful; see the notes after them.", "structure": {"cell": {"a": 7.002, "c": 6.172}, "sites": [["Lu", "4a", 0, 0, 0], ["Cr", "4b", 0, 0, 0.5], ["O", "16g", 0.0044, 0.6856, 0.9259]], "relaxed_in": "r²SCAN+U (U = 1 eV on Cr)", "starting_structure": "a measured one from the Crystallography Open Database"}, "values": {"sites": {"Lu": {"Vzz_1e21_V_per_m2": 9.05, "asymmetry": 0.36, "isotope": "175Lu", "quadrupole_coupling_size_MHz": 764, "highest_NQR_line_MHz": 161}, "Cr": {"Vzz_1e21_V_per_m2": 10.7, "asymmetry": 0.52, "isotope": "53Cr", "quadrupole_coupling_size_MHz": 38.6, "highest_NQR_line_MHz": 20.2}, "O": {"Vzz_1e21_V_per_m2": 4.19, "asymmetry": 0.95, "Vzz_axis": "towards a neighbouring Cr", "isotope": "17O", "quadrupole_coupling_size_MHz": 2.6, "highest_NQR_line_MHz": 0.693}}}, "ground_state": {"method": "r²SCAN+U", "program": "dft", "energy_above_hull_meV_per_atom": 0, "magnetic_order": "ferromagnetic"}, "notes_on_the_results": {"notes": ["By Löwdin's projections, O's p orbital along the axis of Vzz holds 1.52 electrons, and the two across it 1.66 each on average. These counts move charge from anions to cations, so they compare only between sites with like neighbours, and to about 0.03 electron. In our tests an imbalance of under 0.2 electron followed the gradient poorly.", "Where the asymmetry is near 1, Vzz's sign and axis say little.", "The remaining notes are on the crystal's structure and ground state.", "The crystal's structure is within 0.1 Å of space group I4_1/amd.", "The crystal's relaxation began in space group I4_1/amd with 12 atoms in the primitive cell, and didn't keep that symmetry.", "Learned potentials relaxed some other structures of this formula and put them higher, and DFT didn't calculate them, so one may still be lower.", "The electrons with a U may settle in several states, and this is the lowest that a search found in this cell.", "In our tests on oxides of tetravalent or pentavalent Cr, so narrow a gap in r²SCAN with a U was typically a quarter of HSE06's. So it may be several times too narrow, though the only one that we could set against measurement was too wide."]}, "run_times": {"this_property": ["r²SCAN+U single point with electric field gradients (12 atoms, 256 k-points, spin-polarised): 66 s on 4 vCPUs (AMD EPYC).", "r²SCAN+U single point (12 atoms, 256 k-points, spin-polarised): 62 s on 4 vCPUs (AMD EPYC).", "Together these used 8.5 vCPU-minutes."]}}